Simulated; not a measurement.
{"formula": "RbFeF3", "space_group": "Cmmm", "property": "Bader charges", "method": {"name": "r²SCAN+U (U = 2.5 eV on Fe), with Bader's analysis of the density", "program": "our DFT code", "known_error": "In our tests on over 100 crystals, our DFT code's and VASP's mean charges of an element differed by 0.01 e in the median, and by about 0.3 e at most, in perchlorates, where our DFT code's match a calculation with all the electrons."}, "notes": ["A Bader charge is not an oxidation state: in a salt it's usually smaller, and in an alloy it also counts how the atoms share the space.", "Our own script averages the atoms' charges, and gives any maximum of the density on a bond between two like atoms of a non-metal or metalloid to those atoms.", "The remaining notes are on the crystal's structure and ground state.", "In our tests on five chlorides and bromides, the gap in r²SCAN with a U was up to 1.5 eV too narrow. We have tested no fluoride, whose gap may be several eV too narrow.", "r²SCAN+U can choose the wrong magnetic order, or give one to a crystal that really has none.", "With a U, an order of the d orbitals can distort a crystal far more than it really does."], "caution": "The crystal's structure or ground state is in some doubt; see the notes after the results.", "values": {"mean_charges_e": {"Rb": 0.9, "Fe": 1.59, "F": -0.83}, "mean_basin_volumes_Å3": {"Rb": 22.2, "Fe": 9.4, "F": 13.7}}, "structure": {"cell": {"a": 5.769, "b": 5.952, "c": 4.228}, "sites": [["Rb", "2a", 0, 0, 0], ["Fe", "2c", 0.5, 0, 0.5], ["F", "2b", 0.5, 0, 0], ["F", "4f", 0.25, 0.25, 0.5]], "relaxed_in": "r²SCAN+U (U = 2.5 eV on Fe)", "starting_structure": "a calculated one from the Materials Project"}, "ground_state": {"method": "r²SCAN+U", "program": "our DFT code", "energy_above_hull_meV_per_atom": 6, "magnetic_order": "antiferromagnetic"}, "notes_on_the_results": {"notes": ["The remaining notes are on the crystal's structure and ground state.", "The crystal's relaxation began in space group Pm-3m with 5 atoms in the primitive cell, and didn't keep that symmetry.", "The crystal lies 6 meV per atom above another structure of this formula, one built by analogy in space group I4/mcm."]}, "run_times": {"this_property": ["Our DFT code, r²SCAN+U single point with Bader charges (10 atoms, 300 k-points, spin-polarised): 40 s on 4 vCPUs (AMD EPYC)."]}}